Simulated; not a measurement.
{"what": "the Si 2p and O 1s XPS lines at a defect", "defect": "a vacancy of O", "place": "0.6 Å into the amorphous SiO₂ from interface 2, Si(110) under SiO₂", "stack": "SiO₂ on Si(110)", "series": ["XPS lines: the O vacancy in a stack of SiO₂ on Si(110), by its depth at interface 2, Si(110) under SiO₂"], "model": "The clean cell has 231 atoms and is 10.9 × 11.5 Å in the plane. It repeats 19 Å of Si and 12 Å of amorphous SiO₂, with no vacuum. In the plane the Si has r²SCAN's lattice constant (a = 5.444 Å). The film is one small, fully bonded network of about 2.3 g/cm³, which stands in for the glass. The channel's atoms with one, two and three bonds to O number 10, 1 and 0 at interface 1, and 10, 0 and 0 at interface 2. The cell is one of 48 networks that were annealed by switching bonds under a model of springs, with six H atoms on chosen sorts of site. The learned potential PET-MAD relaxed the lowest, and r²SCAN chose among eight for a low energy, a clean gap, a small field in the channel and a usual density. The cell was aged until 47 anneals and pushes with PET-MAD proposed nothing that r²SCAN put 0.01 eV lower. r²SCAN then relaxed its atoms and its period. A real interface has many local structures, and this is only one.", "method": "XPS binding energies by ΔSCF in VASP 6.6.1, with plane waves to 420 eV and PAW potentials, in the screened hybrid HSE06, the meta-GGA r²SCAN and the GGA PBEsol, each self-consistent. A binding energy is the total energy with one core electron taken from one atom, less the ground state's, with the atoms held. The valence electrons relax about the hole. The hole is spherical and has no spin, and the other core electrons are frozen, so there are no multiplets, spin–orbit splittings, satellites or widths. The structures were relaxed beforehand in our DFT code's HSE06. The runs have the one k-point (¼, ¼, ¼). The electron leaves the cell, and the hole's periodic images are removed by this study's own solution of Komsa and Pasquarello's model, with the layers' calculated optical permittivities. That leaves a lone hole at its nearest interface, with the thick layer on each side going on for ever, and with any layer of under 8.5 Å between them as it is. No layer has free carriers. The defect has the lowest form that a search found near its site, from starts that were built by rule or proposed by learned potentials. It's named as it was built, and its bonds show what it became. Only a few of the added and near atoms have a hole. Most near ones were picked for a bond to an added atom or for the largest change of their potential in our DFT code, so they aren't typical. Each charge has the spin that a search for lower electronic states found in our DFT code, and keeps it with the hole. Of the charges that stayed at the defect, those given are up to three that HSE06 has lowest as the Fermi level crosses the gap of Si, with the one at its top, and the neutral one of a bare O vacancy. None under −4 was tried, and those over +4 only for some impurities and added protons. The defect's own images are removed by that model too, with static permittivities, and its cell is lined up with the clean stack at the far atoms. The PAW files are H, O and Si_GW. VASP's warning from BRMIX comes once, as a charged cell's run starts from neutral atoms' densities, and is harmless there. Where mixing didn't settle, a run went on by direct minimisation, and any error from FEXCP is that first try's.", "known_errors": "Against measurements, this study's HSE06 values (r²SCAN's at metals) were off on average by 0.32 eV (28.4%) in 55 shifts of atoms at interfaces or defects (with the right sign in 50 of the 51 of 0.3 eV or more), 0.33 eV (12.1%) in 16 shifts between layers (with the right sign in 16 of the 16 of 0.3 eV or more) and 0.42 eV (42% of a typical shift of 1 eV) in 38 lines counted from another element's or from a metal's Fermi level. Our marks are 25% with nine right signs in ten for each of the first two groups, and 0.5 eV for the third. By those, the first misses. Without GeO₂'s values, whose miss led us to change Ge's PAW file, the first group was 0.29 eV (26.6%) off, and the first misses. 49 more measured values have no calculated one. A measured peak's assignment to a bonding is itself often inferred, and some were measured on another shell, as Ga's and Ge's 3d. Of the shifts in the first two groups, Si's 36 were 0.20 eV (10.8%) off; O's 12 were 0.50 eV (32.1%) off. As a test of the frozen core, HSE06's shifts between gas molecules were set against all-electron ΔSCF in PySCF: Si 2p was, on average over 5 shifts, 0.26 eV (12%) too large; O 1s was, on average over 15 shifts, 0.02 eV (1%) off. In r²SCAN, a cell of twice the area moved six shifts in three clean stacks by up to 0.04 eV (4% of a shift of 1 eV), and a 4 × 4 mesh of k-points by up to 0.01. A shift between two layers includes this model's interface dipole. Its error can only be judged from the band offsets, which have the functional's own error too. In our DFT code's HSE06 its barrier for holes from Si into amorphous SiO₂, as a mean over its interfaces, is 0.91 eV (20%) under the median of 4 laboratories' measurements. Over this study's defects the size checks average 0.02, 0.03 and 0.07 eV at charges 0, ±1 and ±2 (about 9, 3 and 6% of the initial-state changes), though far-reaching forms have none. At ±3 and ±4, where few have one, the correction for the defect's images averages 0.4 eV (25%). No higher charge has one, so those are the least sure. ", "conventions": "A shift is positive where the binding energy is higher, and counts from a layer's mean line in the clean stack: Si 2p from that of the Si and O 1s from that of the amorphous SiO₂. A mean line is that of the layer's regular inner atoms, with their mean initial state and the mean screening of up to three of them. A shift's initial-state part is that of the core's Kohn–Sham level in the ground state, and its final-state part is the rest, which comes from how the hole is screened. Each binding energy is calculated as a difference from the same line in a gas, and put on an absolute scale by the measured Si 2p at 107.3 eV in SiH₄ (as given in Ozaki, arXiv:1607.05544, 2016) and O 1s at 539.9 eV in H₂O (as given in Huang, J. Chem. Theory Comput., 20, 7990, 2024). A shift uses no measured value. The valence edge of Si is its bulk's, at the layer's middle in the clean stack, in each functional's own bands, and a crystal's includes spin–orbit coupling. Its distance from this cell's last filled level is our DFT code's, with r²SCAN's for PBEsol. A measurement from the Fermi level is higher by that level's height over the edge. An IAO charge is an atom's charge in our DFT code's intrinsic atomic orbitals, in HSE06, without the hole. Atoms keep their numbers in the clean stack. A depth counts from the plane that divides two layers, which an interface's own atoms can lie on either side of. Both interfaces are Si(110) under SiO₂. Added atoms follow the last. A change is an atom's binding energy with the defect, less its own in the clean stack. Places in Å count from the defect's centre, with z across the layers. A size check is what a cell of twice the area, relaxed again, would add to a line's initial-state part, going by the potential at that atom in our DFT code's HSE06. The values don't include it.", "mean_lines_of_the_clean_stack": [{"line": "Si 2p", "layer": "Si", "inner_atoms": 72, "of_which_a_hole_counts_in_the_mean": 1, "shift_eV": "the zero", "Si 2p binding energy from the valence edge of Si, eV": {"HSE06": 99.14, "r²SCAN": 99.28, "PBEsol": 99.59}, "standard_deviation_of_their_initial_state_shifts_in_PBEsol_eV": 0.04, "slope_of_the_layer's_initial_state_shifts_along_z_in_PBEsol_eV_per_nm": 0.02, "part of the line that is screening by the other layers, in the continuum model, eV": 0.02}, {"line": "Si 2p", "layer": "amorphous SiO₂", "inner_atoms": 17, "of_which_a_hole_counts_in_the_mean": 3, "shift_eV": {"HSE06": 3.9, "r²SCAN": 4.02, "PBEsol": 3.65}, "Si 2p binding energy from the valence edge of Si, eV": {"HSE06": 103.04, "r²SCAN": 103.3, "PBEsol": 103.24}, "standard_deviation_of_their_initial_state_shifts_in_PBEsol_eV": 0.13, "slope_of_the_layer's_initial_state_shifts_along_z_in_PBEsol_eV_per_nm": 0.04, "part of the line that is screening by the other layers, in the continuum model, eV": -0.26}, {"line": "O 1s", "layer": "amorphous SiO₂", "inner_atoms": 34, "of_which_a_hole_counts_in_the_mean": 3, "shift_eV": "the zero", "O 1s binding energy from the valence edge of Si, eV": {"HSE06": 532.06, "r²SCAN": 532.38, "PBEsol": 532.55}, "standard_deviation_of_their_initial_state_shifts_in_PBEsol_eV": 0.11, "slope_of_the_layer's_initial_state_shifts_along_z_in_PBEsol_eV_per_nm": 0.04, "part of the line that is screening by the other layers, in the continuum model, eV": -0.22}], "the_same_atoms_in_the_clean_stack": [{"atom": "Si11", "place": "0.8 Å into the Si from interface 2", "bonds_angstrom": {"O188": 1.644, "Si6": 2.33, "Si22": 2.338, "Si12": 2.343}, "iao_charge": 0.53, "Si 2p shift, eV": {"HSE06": 0.71, "r²SCAN": 0.73, "PBEsol": 0.63}, "parts_of_PBEsol's_shift_eV": {"initial_state": 0.22, "final_state": 0.41}}, {"atom": "Si143", "place": "2.2 Å into the amorphous SiO₂ from interface 2", "bonds_angstrom": {"O172": 1.591, "O188": 1.608, "O199": 1.618, "O212": 1.624}, "iao_charge": 1.82, "Si 2p shift, eV": {"HSE06": 3.31, "r²SCAN": 3.43, "PBEsol": 3.06}, "parts_of_PBEsol's_shift_eV": {"initial_state": 1.04, "final_state": 2.02}}, {"atom": "O212", "place": "2.7 Å into the amorphous SiO₂ from interface 2", "bonds_angstrom": {"Si152": 1.616, "Si143": 1.624}, "bond_angles_degrees": [122], "iao_charge": -0.92, "O 1s shift, eV": {"HSE06": -0.32, "r²SCAN": -0.33, "PBEsol": -0.34}, "parts_of_PBEsol's_shift_eV": {"initial_state": -0.1, "final_state": -0.24}}], "with_the_defect": [{"charge": "0", "net_spin_moment_mu_B": 0, "Fermi levels at which our DFT code's HSE06 has it lowest of the charges that stayed at the defect, in eV over the valence edge of Si where that layer comes nearest, in a gap of 1.13 eV": [0.0, 1.13], "place": "0.6 Å into the amorphous SiO₂ from interface 2", "new_bonds_angstrom": {"Si11–Si143": 2.42}, "atoms_with_a_hole": [{"atom": "Si11", "which": "1.3 Å from the defect's centre", "place": "0.5 Å into the Si from interface 2", "bonds_angstrom": {"Si6": 2.347, "Si12": 2.361, "Si22": 2.394, "Si143": 2.424}, "iao_charge": -0.17, "Si 2p shift, eV": {"HSE06": 0.05, "r²SCAN": 0.04, "PBEsol": 0.04}, "parts_of_PBEsol's_shift_eV": {"initial_state": -0.12, "final_state": 0.16}, "change_eV": {"HSE06": -0.66, "r²SCAN": -0.68, "PBEsol": -0.58}, "parts_of_PBEsol's_change_eV": {"initial_state": -0.34, "final_state": -0.24}, "size_check_eV": 0.0}, {"atom": "Si143", "which": "1.2 Å from the defect's centre", "place": "1.8 Å into the amorphous SiO₂ from interface 2", "bonds_angstrom": {"O172": 1.605, "O199": 1.624, "O212": 1.641, "Si11": 2.424}, "iao_charge": 1.48, "Si 2p shift, eV": {"HSE06": 2.6, "r²SCAN": 2.68, "PBEsol": 2.38}, "parts_of_PBEsol's_shift_eV": {"initial_state": 1.14, "final_state": 1.24}, "change_eV": {"HSE06": -0.71, "r²SCAN": -0.76, "PBEsol": -0.68}, "parts_of_PBEsol's_change_eV": {"initial_state": 0.09, "final_state": -0.77}, "size_check_eV": 0.01}, {"atom": "O212", "which": "2.3 Å from the defect's centre", "place": "2.3 Å into the amorphous SiO₂ from interface 2", "bonds_angstrom": {"Si152": 1.623, "Si143": 1.641}, "bond_angles_degrees": [127], "iao_charge": -0.9, "O 1s shift, eV": {"HSE06": -0.5, "r²SCAN": -0.52, "PBEsol": -0.54}, "parts_of_PBEsol's_shift_eV": {"initial_state": 0.06, "final_state": -0.6}, "change_eV": {"HSE06": -0.19, "r²SCAN": -0.19, "PBEsol": -0.2}, "parts_of_PBEsol's_change_eV": {"initial_state": 0.16, "final_state": -0.36}, "size_check_eV": 0.0}], "near_atoms_angstrom": {"Si143": [-0.06, -0.1, -1.23], "Si11": [-0.8, -0.11, 1.08], "O212": [0.91, 1.12, -1.75], "O199": [0.77, -1.46, -1.56], "O172": [-1.38, -0.11, -2.13], "Si22": [0.62, -0.13, 3.01], "Si6": [-2.29, 1.69, 1.32], "Si152": [2.52, 1.24, -1.59], "Si12": [-2.21, -1.98, 1.36], "Si146": [2.37, -1.7, -1.52], "O216": [2.76, 2.02, -0.2], "O192": [3.11, -0.26, -1.48], "O184": [2.69, -2.47, -0.15], "O231": [-0.55, 3.63, -0.42], "O219": [-3.35, 1.57, 0.04], "O200": [-3.34, -1.9, 0.16], "Si5": [-1.02, 3.67, 1.18]}, "PBEsol's initial-state changes of the near atoms' lines, with no hole, eV": {"Si143 2p": 0.09, "Si11 2p": -0.34, "O212 1s": 0.16, "O199 1s": 0.09, "O172 1s": 0.0, "Si22 2p": 0.26, "Si6 2p": 0.17, "Si152 2p": 0.1, "Si12 2p": 0.16, "Si146 2p": 0.02, "O216 1s": -0.04, "O192 1s": 0.04, "O184 1s": -0.04, "O231 1s": 0.01, "O219 1s": 0.03, "O200 1s": 0.02, "Si5 2p": 0.01}}], "agreement_of_the_functionals_on_the_changes": {"margin": 0.1, "all methods": {"on_each_atom's_sign": {"agree": 3, "disagree": 0}, "on_each_pair's_order": {"agree": 2, "disagree": 0, "too_close_to_tell": 1}}, "r²SCAN against HSE06": {"on_each_atom's_sign": {"agree": 3, "disagree": 0}, "on_each_pair's_order": {"agree": 2, "disagree": 0, "too_close_to_tell": 1}, "mean_difference": -0.0233, "mean_absolute_difference_as_percent_of_the_mean_size": 4.5, "mean_absolute_difference_in_changes_between_atoms_as_percent_of_their_mean_size": 9.6}, "PBEsol against HSE06": {"on_each_atom's_sign": {"agree": 3, "disagree": 0}, "on_each_pair's_order": {"agree": 2, "disagree": 0, "too_close_to_tell": 1}, "mean_difference": 0.0333, "mean_absolute_difference_as_percent_of_the_mean_size": 7.7, "mean_absolute_difference_in_changes_between_atoms_as_percent_of_their_mean_size": 17.3}}, "median minutes for one hole on 32 CPUs, with each functional starting from the last one's orbitals": {"PBEsol": 3.2, "r²SCAN": 3.9, "HSE06": 12.5}, "run_times": ["single points of the ground state in VASP, in PBEsol, then r²SCAN, then HSE06, 2 runs (230 to 231 atoms): 1,434 to 1,590 s each on 32 vCPUs (AMD EPYC).", "single points with a core hole in VASP, in PBEsol, then r²SCAN, then HSE06, 13 runs (230 to 231 atoms): 788 to 1,739 s each on 32 vCPUs (AMD EPYC, Intel Xeon)."]}